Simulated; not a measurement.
{"formula": "Cd2ZnSe3", "space_group": "Imm2", "property": "point defect", "of": {"defect": "Cd vacancy"}, "method": {"name": "r²SCAN+rVV10 supercell at one k-point, searched from several starting structures in PBEsol, corrected for its size, and set against HSE06's band edges", "program": "VASP 6.6.1, with our DFT code for the band edges and the permittivity, and pydefect 0.10.1 for the correction", "known_error": "This sort of defect wasn't checked systematically, but donors' levels deeper than 0.1 eV were 0.4 eV from measured ones on average, and anion vacancies' 0.6 eV, and localised holes were up to 0.8 eV too deep; formation energies were 0.5 eV off for Schottky and Frenkel pairs, nearly all in halides, and a like calculation of neutral oxygen vacancies was 0.8 eV off."}, "notes": ["Charges from +4 to −2 were calculated, in a supercell of 48 atoms whose images lie 10.3 Å apart. There, at one mean-value k-point, away from Γ, VASP relaxed 35 defect structures with PBEsol, and then, with r²SCAN+rVV10, the best at each charge that the defect held. A relaxation stops, often at its first step in the second functional, once it is predicted to gain under 4 meV more in the first or 8 meV in the second, and that gain is counted. One that runs out of steps may have up to 50 meV left. The size correction (after Kumagai and Oba) uses a static permittivity of 9.7 to 9.9 by axis.", "The remaining notes are on the crystal's structure and ground state.", "The gap in r²SCAN+rVV10 is typically 20 to 30% too narrow, by our tests."], "caution": "Some of these results are doubtful; see the notes after them.", "structure": {"cell": {"a": 4.179, "b": 12.61, "c": 5.976}, "sites": [["Cd", "4d", 0, 0.3367, 0], ["Zn", "2a", 0, 0, 0.0014], ["Se", "2b", 0, 0.5, 0.7237], ["Se", "4d", 0, 0.1586, 0.7676]], "relaxed_in": "r²SCAN+rVV10", "starting_structure": "a calculated one from the Alexandria database"}, "values": {"host_band_gap_eV": 1.71, "stable_charges": [2, -1, -2], "transition_levels": [{"charges": "+2/-1", "above_valence_band_eV": null, "below_conduction_band_eV": null}, {"charges": "-1/-2", "above_valence_band_eV": 0.87, "below_conduction_band_eV": 0.84, "kind": "hole localised at the defect"}], "formation_energy_with_fermi_level_at_valence_band_top_eV": {"+3": 2.02, "+2": 1.77, "0": 2.37, "-1": 2.46, "-2": 3.33}, "formation_energy_with_fermi_level_in_mid_gap_eV": 1.6, "growth_for_these_energies": {"favours_the_defect": "most", "chemical_potentials_from_elements_at_0_K_eV": {"Cd": -1.45}, "in_equilibrium_with": ["the phases into which the crystal would decompose, in its place", "elemental Se", "solid CdSe from the Materials Project"]}, "opposite_growth": {"chemical_potentials_from_elements_at_0_K_eV": {"Cd": 0.0}, "in_equilibrium_with": ["the phases into which the crystal would decompose, in its place", "elemental Cd"], "adds_to_formation_energy_eV": 1.45}, "unpaired_electrons": {"+2": 0, "-1": 1, "-2": 0}, "capture_of_a_carrier": {"charge_before": -1, "captures": "electron", "zero_phonon_line_eV": 0.84, "relaxation_energy_eV": 0.5, "mean_phonon_energy_meV": 14, "huang_rhys_factor": 36.0, "classical_barrier_to_nonradiative_capture_eV": 0.06, "emission_peak_if_radiative_eV": null, "emission_width_at_300_K_eV": null}}, "ground_state": {"method": "r²SCAN+rVV10", "program": "our DFT code", "energy_above_hull_meV_per_atom": 8, "magnetic_order": "none"}, "notes_on_the_results": {"notes": ["Aligned by the mean electrostatic potential, HSE06's valence-band top lies 0.29 eV below r²SCAN+rVV10's, and its conduction-band bottom 0.25 eV above r²SCAN+rVV10's, whose gap is 1.17 eV with the supercell's settings. Unless it is said below, a deep level stays put while those edges move, so its depth changes by that edge's shift.", "The level (+2/−1) isn't settled, since if the localised hole comes out too deep, it comes out too near the valence band. The crossing (+2/−2) doesn't depend on that, and lies 0.39 eV above the valence-band top. At the level (−1/−2) the hole is localised on a single Se (one with 2 Cd and 1 Zn neighbours). Its energy is taken from the orbital that it empties, in the distorted cell with that orbital filled, since r²SCAN would spread it out, and moves with the valence-band top from r²SCAN to HSE06.", "At a charge of −2, its 4 nearest Se (at first 2.64 Å away) move about 0.25 Å inwards. At a charge of +2, one Se atom nearby moves 3.3 Å, into the empty site, and then has 3 Se at 2.55 to 2.62 Å. At a charge of −1 the defect has the localised hole. 66% of its orbital is on one Se, with 6% on another Se nearby. The first Se's bond to Zn, of 2.39 Å, lengthens by 0.08 Å, and its 2 bonds to Cd, of 2.60 Å, lengthen by 0.09 Å. The Se moves 0.43 Å relative to those neighbours.", "At a charge of 0 it or the atoms near it can rearrange, but the best such structure that was found misses being stable by 0.15 eV where it comes nearest: its 4 nearest Se (at first 2.64 Å away) move by 0.3 to 0.6 Å inwards, and two Se have formed a bond of 2.43 Å.", "These energies put the crystal 8 meV per atom above its competing phases of other formulas, which is within the functional's error, so it is taken as level with them, which narrows the chemical potentials' range or fixes them.", "At a charge of −1 the defect can capture an electron from the conduction-band bottom, which frees 0.84 eV. The atoms then move, by 6.1 amu^½ Å in mass-weighted distance, and give 0.50 eV to phonons, so the emission peaks at 0.34 eV. Of that relaxation, 0.12 eV is the correction for the cell's size, mostly for the ions' polarisation beyond it. The motion and its forces are only those within the cell. By the forces that set off that motion, the phonons' mean energy is 14 meV, and so the Huang–Rhys factor is 36. That makes the band 0.20 eV wide at half its height in the cold, and 0.38 eV at 300 K. The two states' parabolas cross 0.06 eV up, which is the classical barrier to capture without light. Any error in HSE06's gap passes into these energies. Stiff modes rule the phonons' mean energy, so the Huang–Rhys factor is a lower bound. By these energies so much of what the capture frees goes to phonons that it would hardly give light, so its peak and width are only for information. In our tests in GaN, this method's emission peaks were 0.15 to 0.9 eV too low.", "At a charge of 0 at least one starting structure didn't settle, or rearranged the whole cell, and is left out. At a charge of 0 or above, the vacancy's holes can bond the anions around it in many ways. So further starting structures brought those anions together, or moved one towards the empty site. The most promising new structures, if any, were also relaxed in r²SCAN+rVV10, and count where it finds them clearly lower. A still lower one isn't ruled out.", "These numbers aren't settled, and are only for information. Counted from the valence-band top, the runs put the level (+2/−1) at 0.23 eV.", "With the Fermi level less than 0.05 eV below the conduction-band bottom its energy is below zero, so it would form until it had pushed the Fermi level back.", "At a charge of +2 it has in effect become Se on Cd's site beside a vacancy of Se. No barrier to that change was calculated, so a plain vacancy may persist, with other levels. Only the nearest neighbours are listed, so longer bonds may be left out."]}, "run_times": {"this_property": ["Our DFT code, r²SCAN single point, 2 runs (6 atoms): 7 s (64 k-points) and 7 s (243 k-points) on 4 vCPUs.", "Our DFT code, r²SCAN single point with band energies (6 atoms, 64 k-points, bands at 78 k-points): 6 s on 16 vCPUs (AMD EPYC).", "Our DFT code, r²SCAN single point with band energies, 2 runs (6 atoms, bands at 4 k-points): 8 s (64 k-points) and 11 s (135 k-points) on 4 vCPUs.", "Our DFT code, HSE06 single point (6 atoms, 135 k-points): 52 s on 16 vCPUs (AMD EPYC).", "Our DFT code, r²SCAN DFPT Γ-point phonons, permittivity and Born charges with their ground state (6 atoms, 144 k-points, 576-point k-mesh for the density and further k-points of its own for the field's response): 87 s on 16 vCPUs (AMD EPYC).", "pydefect, finite-size charge corrections, 38 runs: 2 to 5 s each on 4 vCPUs, summing to 1.7 min.", "Its runs, timed or not, include those on the perfect crystal, and any on an element, but not those behind its hull of competing phases."]}}